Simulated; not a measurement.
{"formula": "Yb", "space_group": "Im-3m", "property": "relaxed structure and formation energy", "method": {"name": "r²SCAN", "program": "dft", "known_error": "On elements in our tests, it missed measured volumes by 1.5% on average. Its competing phases and elements may have used any of our builds. Put on one zero, their energies agreed within 0.13 meV per atom in nine of ten, but about one magnetic run in fifty ended in another state."}, "notes": ["A learned potential took the relaxation's first steps, and DFT finished it. No distortion of lower symmetry was looked for, except any that an order of spins or orbitals brings, so the crystal may be unstable against one.", "The hull is built from a list of measured and predicted phases of these elements, in the same method. Most of those were relaxed by a learned potential and then loosely by DFT, which in a few left the potential's cell as it was.", "The states at the Fermi level are averaged over about 0.1 eV.", "The formation energy is relative to fcc Yb.", "r²SCAN binds trivalent Yb too weakly, by about 0.6 eV for each Yb atom beyond its usual error, and divalent YbCl₂ by 0.4, in our tests against measurement. It also puts Yb's filled 4f levels too high, which narrows the gap of a compound of divalent Yb or closes it."], "values": {"formation_energy_eV_per_atom": -0.024, "energy_above_hull_meV_per_atom": 0, "cohesive_energy_eV_per_atom": 2.05, "band_gap_eV": 0.0, "states_at_fermi_level_per_eV_per_atom": 0.96, "unenhanced_sommerfeld_coefficient_mJ_per_K2_per_mol_of_atoms": 2.25, "density_g_per_cm3": 8.52, "volume_Å3_per_atom": 33.74, "magnetic_order": "none", "formation_energy_with_spin_orbit_eV_per_atom": -0.033, "band_gap_with_spin_orbit_eV": 0.0, "states_at_fermi_level_with_spin_orbit_per_eV_per_atom": null, "dimensions_of_bonding": 3, "is_polar": false, "nearest_neighbours_Å": {"Yb–Yb": 3.53}, "neighbours": {"Yb": "14 Yb (8 at 3.53 and 6 at 4.07 Å)"}}, "measured": ["The measured melting point is 1097 K, by drop calorimetry (Berg et al., Ames Laboratory Contribution No. 1058, 1961).", "Measured on Yb (Fm-3m): Sommerfeld coefficient 2.9 mJ/(K²·mol of atoms).", "Measured on Yb (Fm-3m): Sommerfeld coefficient 2.8 mJ/(K²·mol of atoms).", "Measured on Yb (Fm-3m): Sommerfeld coefficient 2.92 mJ/(K²·mol of atoms) (low-temperature specific heat).", "Measured on Yb (Fm-3m): band gap 0 eV (a metal, no gap).", "Measured on Yb (Fm-3m): cohesive energy 152.1 kJ/mol (enthalpy of atomisation).", "Measured on Yb (Fm-3m): cohesive energy 152.3 kJ/mol (enthalpy of atomisation).", "Measured on Yb (Fm-3m): cohesive energy 152.1 kJ/mol, or 1.576 eV per atom (enthalpy of sublimation).", "Measured on Yb (α): density 6903 kg/m³ (296 K).", "Measured on Yb (fcc, Fm-3m): density 6.97 g/cm³ (293 K, X-ray diffraction).", "Measured on Yb (α): density 6.965 g/cm³ (293 K).", "Measured on Yb (Fm-3m): volume 41.28 Å³/atom (diffraction)."], "structure": {"cell": {"a": 4.071}, "sites": [["Yb", "2a", 0, 0, 0]], "relaxed_in": "r²SCAN", "before_relaxation": {"source": "a calculated one from the Materials Project", "space_group": "Im-3m", "cell": {"a": 4.303}, "sites": [["Yb", "2a", 0, 0, 0]]}}, "notes_on_the_results": {"notes": ["The values with spin–orbit coupling rest on a further run, with no atom moved. All the others leave it out. The states vary steeply with energy near the Fermi level, so their average can be far from the density at that level itself.", "Another structure of this formula, a measured one (COD 9010997) in space group Fm-3m, lies 24 meV per atom above the crystal.", "The relaxed crystal is itself among the listed phases, one from the Materials Project, and the Materials Project or the COD lists a sample in its space group.", "No lower state came from starting with parallel spins."]}, "run_times": {"relaxation_and_ground_state": ["r²SCAN single point, 3 runs (1 atom): from 4 s (12×12×12 k-mesh, light settings) to 7 s (6×6×6 k-mesh, spin-polarised) on 4 vCPUs (AMD EPYC), summing to 16 s.", "r²SCAN relaxation, 4 runs (1 atom): from 6 s (14×14×14 k-mesh, 3 steps) to 13 s (13×13×13 k-mesh, spin-polarised, 7 steps) on 4 vCPUs (AMD EPYC), summing to 39 s.", "r²SCAN single point with band energies (1 atom, 11×11×11 k-mesh, bands at 232 k-points): 6 s on 4 vCPUs (AMD EPYC).", "r²SCAN single point with density of states (1 atom, 16×16×16 k-mesh): 8 s on 4 vCPUs (AMD EPYC).", "r²SCAN+SOC single point with density of states (1 atom, 16×16×16 k-mesh): 10 s on 4 vCPUs (AMD EPYC).", "Together these used 5.3 vCPU-minutes."]}}